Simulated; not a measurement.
{"formula": "Sc2HfIr5B2", "space_group": "P4/mbm", "property": "orbital make-up of the electronic states", "method": {"name": "r²SCAN, with Löwdin's projections of the states", "program": "our DFT code", "known_error": "In our tests on 61 crystals, our DFT code and VASP agreed within 0.05 eV on a centre and 1 point on a share nine times in ten, but another choice of orbitals often changes a share by 10 to 60% of itself, and typically moves a centre by 0.1 eV, or by 0.3 for an early metal's d and 0.7 for a metal's p."}, "notes": ["Our DFT code projects the states on free atoms' orbitals, made orthogonal by Löwdin's method, and our own script averages over energy, so counts and shares are approximate.", "A shell's centre is the mean energy of the middle 80% of its filled states, over all its element's atoms, and its marks are the means around their 10% and 90% points. Its count includes its share of the bonds, so a formally empty shell has one too.", "Energies are from the Fermi level, and states are counted down to −12 eV, or −17 for Sc 3d, Hf 5d and B 2p. A shell may have gaps between its marks, so its centre is a mean and needn't be a level. Weight in a distant band can pull a mark far out, and the centre too.", "Densities of states are of both spins, and are converged to about 5%, except beside narrow peaks and in dips. Those at the Fermi level are averaged over about 0.1 eV, so beside a steep edge they take in its tail.", "The rest of the states lies in shells that aren't named, such as most elements' outer s, or in no orbital, as between the atoms. Most metals' empty p shells aren't projected on, so their neighbours' counts and shares take in part of that weight.", "The d shell of Sc is wide enough to take in part of the neighbours' states, so its weight in the filled states and at the Fermi level can be too high.", "These states are calculated without spin–orbit coupling, which would split Hf 5d and Ir 5d."], "values": {"filled_shells": {"Sc 3d": {"electrons_per_atom": 1.8, "centre_eV": -3.18, "lower_mark_eV": -6.4, "upper_mark_eV": -1.0}, "Hf 5d": {"electrons_per_atom": 3.0, "centre_eV": -3.58, "lower_mark_eV": -5.9, "upper_mark_eV": -1.4}, "Ir 5d": {"electrons_per_atom": 7.9, "centre_eV": -3.79, "lower_mark_eV": -6.4, "upper_mark_eV": -1.8}, "B 2p": {"electrons_per_atom": 2.6, "centre_eV": -5.43, "lower_mark_eV": -7.8, "upper_mark_eV": -1.8}}, "states_at_the_fermi_level_per_eV_per_atom": 0.2, "mean_states_per_eV_per_atom_in_ranges_from_the_fermi_level": {"−1.5 to 0 eV": 0.3, "−0.3 to 0 eV": 0.18, "0 to 0.3 eV": 0.22, "0 to 1.5 eV": 0.63}, "shares_at_the_fermi_level_percent": {"Ir 5d": 60, "Sc 3d": 10, "B 2p": 7, "Hf 5d": 7, "the rest": 16}, "states_at_the_fermi_level_per_eV_per_atom_of_its_element": {"Sc 3d": 0.1, "Hf 5d": 0.13, "Ir 5d": 0.24, "B 2p": 0.068}}, "structure": {"cell": {"a": 9.46, "c": 3.174}, "sites": [["Sc", "4g", 0.1756, 0.6756, 0], ["Hf", "2a", 0, 0, 0], ["Ir", "2c", 0, 0.5, 0.5], ["Ir", "8j", 0.0715, 0.2228, 0.5], ["B", "4g", 0.3803, 0.8803, 0]], "relaxed_in": "r²SCAN", "starting_structure": "a calculated one from the Alexandria database"}, "ground_state": {"method": "r²SCAN", "program": "our DFT code", "energy_above_hull_meV_per_atom": 14, "magnetic_order": "none"}, "notes_on_the_results": {"notes": ["Within 1.5 eV of the Fermi level the density of states, per eV and atom and averaged over about 0.1 eV, is highest (1.20) at +1.20 eV. Within 1.5 eV of the Fermi level it is lowest (0.15) at −0.35 eV."]}, "run_times": {"this_property": ["Our DFT code, r²SCAN single point with density of states (20 atoms, 176 k-points, 1,029-point k-mesh for the density of states): 29 s on 16 vCPUs (AMD EPYC)."]}}